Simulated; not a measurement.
{"formula": "ScPtP", "space_group": "Pnma", "property": "surface energy and work function", "of": {"face": "(0 0 1)", "termination": "Pt, with P at 0.49 Å beneath it as cut"}, "method": {"name": "r²SCAN on a slab", "program": "dft", "known_error": "In our r²SCAN tests, work functions were 0.2 eV too low on average and up to 0.7 (37 faces of 16 crystals), and five elements' mean surface energies within 21% of measurement; compounds' are untested."}, "notes": ["The surface stress is rough: in our test on one face of a metal, it went from 0.8 to 1.9 N/m with the mesh and the thickness.", "The slab is bare and stoichiometric. A learned potential (PET-OMat) chose its cut and starting positions, from which r²SCAN relaxed it. A reconstruction may have been missed, and no other thickness was tried.", "The values leave out spin–orbit coupling."], "structure": {"cell": {"a": 6.677, "b": 3.829, "c": 7.411}, "sites": [["Sc", "4c", 0.0319, 0.25, 0.1818], ["Pt", "4c", 0.1557, 0.25, 0.5595], ["P", "4c", 0.2424, 0.25, 0.8742]], "relaxed_in": "r²SCAN", "starting_structure": "a calculated one from the Materials Project", "slab": {"atoms": 24, "thickness_A": 14.8, "surface_cell": {"a": 3.83, "b": 6.68, "gamma": 90.0}}}, "values": {"surface_energy_J_per_m2": 1.55, "work_function_eV": 4.14, "tensile_surface_stress_averaged_over_directions_N_per_m": 1.5, "outer_atoms_move_out_from_slab_middle_A": {"Pt": -0.31}}, "ground_state": {"method": "r²SCAN", "program": "dft", "energy_above_hull_meV_per_atom": 0, "magnetic_order": "none"}, "notes_on_the_results": {"notes": ["The cut breaks 15.6 Pt–P (2.45 Å), 15.6 Sc–Pt (2.92 to 3.08 Å), 7.8 Pt–Pt (2.96 Å), 7.8 Sc–P (2.68 Å) and 7.8 Sc–Sc (3.33 Å) bonds per nm², for the two new faces together."]}, "run_times": {"this_property": ["The learned potential PET-OMat, first guess at the structure, which DFT may not use (12 atoms): 8 s on 4 vCPUs (AMD EPYC).", "The learned potential PET-OMat, screening and relaxations of candidate slabs, 3 runs (at most 112 atoms): from 45 s (1 face) to 3.2 min (13 faces) on 16 vCPUs, summing to 4.8 min.", "r²SCAN relaxation in a fixed cell, 3 runs (cell with vacuum): from 32 s (24 atoms, 60 k-points, 5 steps) to 60 s (60 atoms, 20 k-points, 6 steps) on 16 vCPUs (AMD EPYC), summing to 2.3 min.", "r²SCAN single point, 6 runs: from 15 s (12 atoms, 1,215 k-points) to 88 s (60 atoms, 48 k-points, cell with vacuum) on 16 vCPUs (AMD EPYC), summing to 3.8 min.", "Together these used 2.9 vCPU-hours.", "These runs were for 3 cuts of its faces together."]}}